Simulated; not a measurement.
{"material": "amorphous SiO₂/largely crystalline HfO₂ with an oxide layer of 75% Mo and 25% Ge", "family": "dipole layers between amorphous silica and largely crystalline hafnia", "design": {"dopant": "Ge", "codopant": "Mo", "share": 75}, "added_cations_1e14_per_cm2": {"Ge": 1.81, "Mo": 5.44}, "method": "Learned potentials made this structure. NEP89 quenched the two films, and PET-MAD relaxed them, and then, with every mass set to 25 u, melted the middle of the stack at 5000 K, held it at 3200 K for 4.5 ps, cooled it to 1400 K in 9 ps and then to 100 K, and relaxed it. r²SCAN at 500 eV (PAW, Γ point, dipole correction) then relaxed it for up to 12 steps, towards 0.12 eV/Å. Atoms tagged 0 stayed where the potentials put them, and those tagged 2 moved as one body. The undoped stacks' and crystalline oxides' values were calculated beforehand in the DFT code, with the same PAW files. A threshold shift is the vacuum step of a blank, which is the same stack with a layer of HfO₂, less this stack's.", "check_against_measurements": "This method missed its check: for six elements, differences between mean shifts were 0.32 V off, where 0.25 was allowed and predicting no change gives 0.44. That supports a large change's direction, and not its size. The other quantities are unchecked. No measured shift was compared for Ge. No measured shift was compared for Mo.", "limits": "There is no silicon channel, gate metal or fixed charge, and the layer was put at the interface by hand. The potentials have no explicit long-range electrostatics. PET-MAD's energies favour large dipoles more than r²SCAN's do, so it probably exaggerates differences between layers. The slab's free faces can set its gap. The melt's height is fixed by an assumed volume for each oxide, which the added thickness mostly repeats.", "note": "This is one small glass. Its step scatters from glass to glass by 0.6 to 1.2 V, depending on the layer, so only the mean of many is a prediction. A state's shares are as the DFT code divides it among the atoms, and another division would give other shares.", "zero_of_the_shifts": "The blank only adds HfO₂ to HfO₂, which should shift nothing, yet its vacuum step lies 0.26 ± 0.05 V from that of the stack with no layer, for an unknown cause. So the zero of these shifts is unsure by about that much, and those from the blank were mostly more negative than the measured ones. This layer's mean shift is negative from the blank and positive from the stack with no layer, so the calculation doesn't show which way it moves a threshold.", "threshold_shift_of_all_cells_V": {"mean": -0.179, "standard_error": 0.084, "cells": 123, "mean_from_the_stack_with_no_layer": 0.086}, "r2SCAN": {"vacuum_step_hafnia_less_silica_eV": -1.239, "slab_gap_eV": 2.446, "highest_filled_state_shares": {"O": 0.95, "Si": 0.0, "Hf": 0.05, "Mo": 0.0, "Ge": 0.0}, "lowest_empty_state_shares": {"O": 0.38, "Si": 0.0, "Hf": 0.05, "Mo": 0.56, "Ge": 0.0}, "threshold_shift_V": -0.143, "largest_force_left_eV_per_angstrom": 0.33, "dopants": {"Ge": {"effective_coordination_number": 4.82, "oxygen_bond_angstrom": 1.825, "share_of_its_oxygens_on_Si": 0.0, "share_of_its_oxygens_on_Hf": 1.0}, "Mo": {"effective_coordination_number": 3.94, "oxygen_bond_angstrom": 1.788, "share_of_its_oxygens_on_Si": 0.22, "share_of_its_oxygens_on_Hf": 0.56}}, "Si_O_Si_bridges": 43, "oxygens_on_one_Si": 10, "O_O_bonds": 0}, "structure_from_the_learned_potentials": {"cell_angstrom": [10.5, 10.5, 31.0], "elements": "O O O O O O O O Si O Si O O O Si O Si O O Si O Si O O Si Si Si O O O Si O O O Si O Si O O O Si O O O O O O O O Si Si Si Si O Si O O O O Si O O Si O Si O Si O O O Si Si Hf O O Hf Hf O O O O Hf O O O O O Hf O Hf O O O O Hf O O Hf O Hf O Hf O O O O O O Hf O O O O Hf Hf Hf O Hf O O Hf O O O Hf O Hf O O O Hf Hf O O Hf O Hf O O O Hf O Hf O Mo O O O O O O O Mo O Mo O O Ge O Mo Mo O O Mo O O O O O O Ge O O O", "tags": "001010101101101100101000000111100101010101101000101000101111001110101011212122221212212111121121211212122211222212112122112122122122112111121211111111111111111111111111111111", "positions_angstrom": [[5.346, 7.885, 5.811], [6.791, 5.822, 6.212], [6.741, 8.671, 9.728], [0.037, 2.566, 7.027], [8.672, 9.284, 17.192], [3.437, 4.273, 8.446], [8.459, 5.846, 12.422], [1.665, 0.792, 6.059], [2.032, 10.178, 12.07], [5.961, 0.545, 10.494], [1.586, 2.216, 6.821], [7.302, 5.027, 10.221], [0.58, 0.406, 11.883], [2.336, 8.826, 7.557], [7.197, 10.271, 9.71], [1.758, 3.391, 10.329], [7.77, 0.373, 6.66], [4.191, 5.452, 6.187], [4.819, 2.12, 12.397], [1.474, 7.513, 8.034], [3.601, 2.762, 16.413], [8.383, 5.905, 6.481], [7.542, 0.557, 8.255], [5.347, 9.317, 8.007], [9.937, 8.491, 6.271], [5.214, 8.133, 9.122], [2.143, 9.734, 6.196], [0.103, 4.141, 12.343], [3.068, 6.474, 11.781], [4.26, 8.16, 10.385], [9.586, 0.896, 11.464], [5.153, 6.782, 8.207], [8.458, 3.424, 8.346], [10.203, 5.709, 14.428], [2.932, 2.97, 9.261], [3.273, 0.392, 11.266], [5.375, 6.476, 6.609], [6.78, 5.597, 19.626], [8.534, 5.994, 8.106], [1.794, 8.778, 11.342], [9.028, 3.075, 6.848], [6.302, 4.304, 12.478], [9.974, 4.774, 9.947], [8.937, 9.77, 6.36], [0.442, 6.685, 12.012], [9.098, 7.178, 5.734], [3.725, 9.862, 5.755], [1.899, 6.135, 7.254], [8.599, 10.438, 10.578], [8.52, 4.809, 9.216], [4.447, 7.352, 11.805], [2.922, 4.879, 7.015], [5.168, 9.394, 6.379], [10.449, 7.977, 7.725], [5.392, 3.306, 13.293], [0.84, 8.941, 5.492], [5.897, 6.656, 11.718], [9.847, 2.265, 10.64], [8.766, 1.243, 12.842], [0.222, 3.609, 10.803], [6.382, 10.398, 5.946], [2.355, 1.893, 8.207], [1.713, 7.206, 11.168], [4.251, 2.383, 9.922], [1.436, 5.912, 17.85], [8.192, 1.866, 6.152], [4.616, 1.274, 11.032], [2.261, 3.598, 6.223], [1.605, 7.027, 9.568], [8.988, 4.465, 5.996], [10.035, 5.604, 12.787], [7.03, 5.508, 11.735], [3.912, 2.412, 25.083], [6.848, 0.162, 19.234], [2.623, 4.166, 25.453], [2.514, 9.06, 17.914], [1.246, 4.164, 23.983], [0.124, 9.415, 23.687], [7.904, 5.908, 23.492], [7.898, 9.41, 23.492], [2.025, 5.063, 16.546], [3.909, 9.412, 25.084], [9.498, 3.976, 18.597], [5.377, 5.914, 23.685], [5.063, 7.663, 25.504], [6.712, 4.173, 21.935], [2.65, 9.413, 23.5], [0.186, 3.624, 20.181], [8.677, 9.205, 14.113], [5.48, 1.764, 15.972], [6.395, 10.344, 13.313], [7.868, 7.661, 25.445], [6.924, 0.743, 21.831], [1.218, 4.38, 21.819], [1.246, 7.666, 23.985], [9.3, 6.72, 20.325], [2.618, 0.663, 25.455], [9.252, 7.786, 18.719], [4.236, 6.572, 20.144], [3.914, 5.912, 25.081], [4.559, 2.181, 19.796], [6.498, 4.164, 23.978], [4.753, 8.502, 18.235], [10.309, 7.665, 25.508], [5.065, 4.163, 25.506], [2.62, 7.666, 25.456], [10.081, 1.165, 18.231], [9.144, 4.236, 21.355], [9.157, 9.412, 25.076], [2.654, 5.916, 23.5], [0.127, 2.415, 23.687], [5.373, 9.415, 23.688], [0.006, 6.53, 17.3], [9.159, 2.414, 25.077], [7.925, 2.561, 21.457], [7.652, 4.296, 18.18], [5.06, 0.664, 25.508], [3.28, 2.194, 21.244], [7.867, 0.666, 25.441], [10.307, 0.664, 25.505], [6.472, 9.542, 17.438], [7.062, 0.472, 15.901], [7.87, 4.166, 25.454], [6.823, 7.685, 21.767], [6.49, 0.665, 23.976], [7.901, 2.422, 23.493], [7.379, 9.501, 20.979], [0.13, 5.916, 23.692], [10.312, 4.162, 25.507], [9.229, 9.5, 20.364], [1.244, 0.664, 23.983], [9.159, 5.912, 25.079], [3.788, 4.144, 21.473], [2.173, 7.812, 21.683], [6.493, 7.664, 23.975], [7.222, 2.8, 19.608], [2.663, 5.681, 21.321], [4.102, 4.115, 14.049], [0.399, 9.076, 18.475], [2.652, 2.411, 23.501], [7.85, 5.84, 21.408], [5.374, 2.415, 23.687], [0.359, 0.278, 20.051], [9.69, 1.797, 20.767], [2.774, 3.855, 15.353], [3.965, 0.274, 21.678], [1.409, 10.342, 16.619], [1.535, 2.984, 14.658], [6.238, 2.889, 17.476], [5.542, 8.886, 15.645], [4.216, 0.552, 14.958], [7.829, 6.824, 15.045], [4.049, 9.294, 14.653], [9.584, 0.855, 15.506], [5.454, 6.844, 18.915], [3.008, 8.566, 15.857], [1.641, 2.151, 20.049], [5.931, 1.7, 18.919], [8.153, 6.331, 17.595], [8.95, 5.91, 15.873], [7.865, 0.178, 14.099], [1.294, 0.239, 21.86], [4.47, 8.234, 13.153], [10.143, 0.018, 16.906], [8.254, 4.309, 16.07], [2.392, 9.848, 19.759], [5.088, 0.567, 17.623], [2.389, 7.164, 18.112], [2.478, 9.895, 13.582], [6.306, 2.71, 14.459], [2.696, 9.553, 21.597], [1.482, 5.143, 19.301], [7.086, 8.177, 19.045], [5.186, 5.846, 17.57]]}, "structure_after_r2SCAN": {"cell_angstrom": [10.5, 10.5, 31.0], "elements": "O O O O O O O O Si O Si O O O Si O Si O O Si O Si O O Si Si Si O O O Si O O O Si O Si O O O Si O O O O O O O O Si Si Si Si O Si O O O O Si O O Si O Si O Si O O O Si Si Hf O O Hf Hf O O O O Hf O O O O O Hf O Hf O O O O Hf O O Hf O Hf O Hf O O O O O O Hf O O O O Hf Hf Hf O Hf O O Hf O O O Hf O Hf O O O Hf Hf O O Hf O Hf O O O Hf O Hf O Mo O O O O O O O Mo O Mo O O Ge O Mo Mo O O Mo O O O O O O Ge O O O", "tags": "001010101101101100101000000111100101010101101000101000101111001110101011212122221212212111121121211212122211222212112122112122122122112111121211111111111111111111111111111111", "positions_angstrom": [[5.346, 7.885, 5.811], [6.791, 5.822, 6.212], [6.732, 8.678, 9.74], [0.037, 2.566, 7.027], [8.705, 8.963, 17.253], [3.437, 4.273, 8.446], [8.407, 5.82, 12.303], [1.665, 0.792, 6.059], [2.094, 10.115, 12.076], [5.992, 0.575, 10.486], [1.586, 2.216, 6.821], [7.255, 4.937, 10.178], [0.674, 0.367, 11.798], [2.336, 8.826, 7.557], [7.21, 10.273, 9.71], [1.716, 3.355, 10.312], [7.77, 0.373, 6.66], [4.191, 5.452, 6.187], [4.886, 2.043, 12.471], [1.474, 7.513, 8.034], [3.758, 2.515, 16.318], [8.383, 5.905, 6.481], [7.542, 0.557, 8.255], [5.347, 9.317, 8.007], [9.937, 8.491, 6.271], [5.214, 8.133, 9.122], [2.143, 9.734, 6.196], [0.118, 4.184, 12.366], [3.012, 6.373, 11.697], [4.236, 8.141, 10.365], [9.638, 0.799, 11.489], [5.153, 6.782, 8.207], [8.458, 3.424, 8.346], [9.983, 5.742, 14.396], [2.932, 2.97, 9.261], [3.354, 0.323, 11.315], [5.375, 6.476, 6.609], [6.878, 5.251, 19.57], [8.534, 5.994, 8.106], [1.853, 8.724, 11.34], [9.028, 3.075, 6.848], [6.236, 4.261, 12.477], [9.952, 4.749, 9.975], [8.937, 9.77, 6.36], [0.386, 6.729, 12.029], [9.098, 7.178, 5.734], [3.725, 9.862, 5.755], [1.899, 6.135, 7.254], [8.634, 10.411, 10.549], [8.52, 4.809, 9.216], [4.387, 7.249, 11.735], [2.922, 4.879, 7.015], [5.168, 9.394, 6.379], [10.449, 7.977, 7.725], [5.304, 3.315, 13.343], [0.84, 8.941, 5.492], [5.834, 6.572, 11.606], [9.786, 2.261, 10.81], [8.913, 0.859, 12.955], [0.202, 3.589, 10.843], [6.382, 10.398, 5.946], [2.355, 1.893, 8.207], [1.668, 7.168, 11.153], [4.216, 2.399, 10.004], [1.501, 5.624, 17.963], [8.192, 1.866, 6.152], [4.649, 1.267, 11.072], [2.261, 3.598, 6.223], [1.538, 7.008, 9.56], [8.988, 4.465, 5.996], [9.958, 5.626, 12.742], [6.964, 5.432, 11.681], [3.978, 2.078, 25.105], [6.869, -0.196, 19.239], [2.689, 3.831, 25.475], [2.68, 8.762, 17.948], [1.312, 3.83, 24.005], [0.19, 9.08, 23.709], [7.97, 5.573, 23.514], [7.964, 9.075, 23.514], [2.084, 4.756, 16.668], [3.974, 9.078, 25.106], [9.573, 3.682, 18.675], [5.443, 5.579, 23.707], [5.128, 7.328, 25.526], [6.772, 3.842, 21.936], [2.716, 9.078, 23.522], [0.273, 3.323, 20.249], [8.624, 8.614, 14.101], [5.625, 1.486, 15.903], [6.534, 10.052, 13.238], [7.934, 7.327, 25.467], [7.021, 0.397, 21.838], [1.31, 4.038, 21.869], [1.311, 7.331, 24.007], [9.3, 6.42, 20.303], [2.683, 0.328, 25.477], [9.336, 7.423, 18.644], [4.345, 6.254, 20.193], [3.98, 5.578, 25.103], [4.603, 1.834, 19.771], [6.563, 3.83, 24.0], [4.82, 8.195, 18.232], [10.375, 7.331, 25.53], [5.13, 3.829, 25.528], [2.686, 7.331, 25.478], [10.039, 0.86, 18.234], [9.212, 3.921, 21.408], [9.223, 9.078, 25.098], [2.72, 5.582, 23.522], [0.192, 2.08, 23.709], [5.439, 9.08, 23.71], [0.041, 6.148, 17.519], [9.225, 2.079, 25.099], [7.994, 2.236, 21.482], [7.757, 3.914, 18.199], [5.126, 0.329, 25.53], [3.351, 1.881, 21.249], [7.933, 0.331, 25.463], [10.373, 0.329, 25.527], [6.537, 9.216, 17.426], [7.182, 0.173, 15.801], [7.936, 3.831, 25.476], [6.89, 7.352, 21.776], [6.556, 0.33, 23.998], [7.967, 2.087, 23.515], [7.463, 9.163, 20.966], [0.195, 5.581, 23.714], [10.377, 3.828, 25.529], [9.314, 9.2, 20.359], [1.31, 0.33, 24.005], [9.224, 5.577, 25.101], [3.882, 3.818, 21.491], [2.239, 7.48, 21.705], [6.559, 7.33, 23.997], [7.298, 2.435, 19.617], [2.751, 5.353, 21.346], [3.933, 4.06, 13.981], [0.46, 8.746, 18.382], [2.718, 2.076, 23.523], [7.904, 5.513, 21.419], [5.44, 2.08, 23.709], [0.415, -0.005, 20.07], [9.776, 1.502, 20.804], [2.782, 3.609, 15.4], [3.997, -0.04, 21.697], [1.613, 10.232, 16.86], [1.523, 2.709, 14.77], [6.362, 2.531, 17.474], [5.544, 8.622, 15.626], [4.348, 0.307, 14.891], [7.252, 5.828, 14.799], [4.037, 9.06, 14.651], [9.763, 0.224, 15.45], [5.529, 6.509, 18.925], [2.981, 8.329, 15.846], [1.71, 1.831, 20.06], [5.987, 1.362, 18.898], [8.099, 6.08, 17.375], [8.63, 5.501, 15.686], [7.995, -0.316, 14.096], [1.324, -0.09, 21.884], [4.429, 8.038, 13.142], [10.307, -0.344, 16.989], [8.463, 3.811, 16.125], [2.403, 9.503, 19.796], [5.182, 0.271, 17.564], [2.486, 6.871, 18.161], [2.495, 9.776, 13.594], [6.148, 2.837, 14.608], [2.732, 9.23, 21.626], [1.609, 4.836, 19.407], [7.131, 7.819, 19.018], [5.192, 5.539, 17.582]]}, "run_times": ["melt and quench of 2 cells with the learned potential PET-MAD, 64 runs (174 atoms): 3,781 to 7,024 s each on 4 vCPUs (AMD EPYC, Intel Xeon).", "r²SCAN relaxation, 128 runs (174 atoms): 132 to 1,080 s each on 16 vCPUs (AMD EPYC, Intel Xeon).", "HSE06 single point, 3 runs (174 atoms): 662 to 1,084 s each on 16 vCPUs (AMD EPYC, Intel Xeon)."]}